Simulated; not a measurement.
{"formula": "Ba2CuAlF9", "space_group": "P2_1", "property": "orbital make-up of the electronic states", "method": {"name": "r²SCAN+U (U = 3 eV on Cu), with Löwdin's projections of the states", "program": "our DFT code", "known_error": "In our tests on eleven compounds of Cr to Ni, VASP's U, which acts on other orbitals than our DFT code's, gave the d states 1 to 9 points more of the valence edge, in one made the lowest empty state another band's, and moved the d states' centre up by up to 0.4 eV and the anion's p down by up to 0.6 in the five where those were compared, while another choice of orbitals often changes a share by 10 to 60% of itself."}, "notes": ["Our DFT code projects the states on free atoms' orbitals, made orthogonal by Löwdin's method, and our own script averages over energy, so counts and shares are approximate.", "A shell's centre is the mean energy of the middle 80% of its filled states, over all its element's atoms, and its marks are the means around their 10% and 90% points. Its count includes its share of the bonds, so a formally empty shell has one too.", "What a shell has below the lowest energy that is counted, as in the 2s bands of N, O and F, is left out, so its count can be short.", "Energies are from the valence-band top, and states are counted down to −12 eV, or −17 for Ba 5p. A shell may have gaps between its marks, so its centre is a mean and needn't be a level. Weight in a distant band can pull a mark far out, and the centre too.", "The U lowers the filled states of the shell that it acts on and raises the empty ones, so these figures depend on its size.", "The shares of the highest filled and the lowest empty state are means over any states that are degenerate with them. Those within 0.3 eV can differ, since a flatter band nearby can outweigh that state.", "The rest of the states lies in shells that aren't named, such as most elements' outer s, or in no orbital, as between the atoms. Most metals' empty p shells aren't projected on, so their neighbours' counts and shares take in part of that weight.", "The empty d shell of Ba is projected on for the shares, and not for the counts.", "The d shell of Ba is wide enough to take in part of the neighbours' states, so its weight in the filled states can be too high.", "These states are calculated without spin–orbit coupling, which would split Ba 5p.", "The remaining notes are on the crystal's structure and ground state.", "In our tests on five chlorides and bromides, the gap in r²SCAN with a U was up to 1.5 eV too narrow. We have tested no fluoride, whose gap may be several eV too narrow.", "r²SCAN+U can choose the wrong magnetic order, or give one to a crystal that really has none."], "caution": "The crystal's structure or ground state is in some doubt; see the notes after the results.", "structure": {"cell": {"a": 5.462, "b": 7.324, "c": 9.085, "beta": 91.42}, "sites": [["Ba", "2a", 0.2411, 0, 0.0579], ["Ba", "2a", 0.2451, 0.2257, 0.583], ["Cu", "2a", 0.2516, 0.5201, 0.2338], ["Al", "2a", 0.2622, 0.7064, 0.6705], ["F", "2a", 0.0133, 0.6845, 0.1725], ["F", "2a", 0.0321, 0.8895, 0.6493], ["F", "2a", 0.0221, 0.5416, 0.6737], ["F", "2a", 0.2009, 0.3569, 0.062], ["F", "2a", 0.2547, 0.6944, 0.469], ["F", "2a", 0.2848, 0.7266, 0.8626], ["F", "2a", 0.4965, 0.3856, 0.3497], ["F", "2a", 0.502, 0.0369, 0.3317], ["F", "2a", 0.4935, 0.1831, 0.8302]], "relaxed_in": "r²SCAN+U (U = 3 eV on Cu)", "starting_structure": "a calculated one from the Materials Project"}, "values": {"filled_shells": {"Ba 5p": {"electrons_per_atom": 5.9, "centre_eV": -9.87, "lower_mark_eV": -10.2, "upper_mark_eV": -8.6}, "Cu 3d": {"electrons_per_atom": 9.1, "centre_eV": -3.09, "lower_mark_eV": -5.3, "upper_mark_eV": -0.8}, "Al 3p": {"electrons_per_atom": 0.5, "centre_eV": -4.73, "lower_mark_eV": -7.6, "upper_mark_eV": -3.2}, "F 2p": {"electrons_per_atom": 5.8, "centre_eV": -3.1, "lower_mark_eV": -5.2, "upper_mark_eV": -1.5}}, "shares_within_0.3_eV_of_the_valence_band_top_percent": {"Cu 3d": 49, "F 2p": 48, "Ba 5d": 1, "the rest": 2}, "shares_within_0.3_eV_of_the_conduction_band_bottom_percent": {"Cu 3d": 79, "F 2p": 18, "the rest": 3}, "shares_of_the_highest_filled_state_percent": {"F 2p": 50, "Cu 3d": 47, "the rest": 2}, "shares_of_the_lowest_empty_state_percent": {"Cu 3d": 81, "F 2p": 14, "Ba 5d": 1, "the rest": 4}, "other_spins_edge_below_the_valence_band_top_eV": 0.49, "other_spins_edge_above_the_conduction_band_bottom_eV": 3.55, "top_and_bottom_have_opposite_spins": false}, "ground_state": {"method": "r²SCAN+U", "program": "our DFT code", "energy_above_hull_meV_per_atom": 16, "magnetic_order": "ferromagnetic", "kind_of_order_is_decided_in_this_method": false}, "notes_on_the_results": {"notes": ["The highest energy at which Ba 5p holds most of the states is −9.54 eV, and the next band begins 2.55 eV above that.", "The remaining notes are on the crystal's structure and ground state.", "The magnetic order is undecided, since the lowest states are too close to rank with confidence.", "The gap depends on the order: in r²SCAN+U and on the same k-points, another state, with opposed spins and no net moment, has a gap that is 0.11 eV wider.", "The electrons with a U may settle in several states, and this is the lowest that a search found in this cell."]}, "run_times": {"this_property": ["Our DFT code, r²SCAN+U single point with density of states, 2 runs (26 atoms, 60 k-points, 480-point k-mesh for the density of states, spin-polarised): 4.0 to 4.2 min each on 16 vCPUs (AMD EPYC).", "Of these, the runs added for the analysis of the shells (methods run: r²SCAN+U) used 65 vCPU-minutes.", "Of these, the runs added for the analysis of the band edges (methods run: r²SCAN+U) used 68 vCPU-minutes.", "A calculation may also rest on runs that weren't added for it."]}}